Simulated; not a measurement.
{"property": "core-level binding energies and their shifts (XPS)", "surface": "amorphous Al₂O₃ with 7.2 OH per nm²", "species": "What this step leaves on the surface.", "step": "First ligand exchange, on amorphous Al₂O₃ with 7.2 OH per nm²: WF₆ binds at O–H and loses F as HF", "equation": "O–H* + WF₆ → O–WF₅* + HF", "notation": "A star marks what is bound to the surface.", "molecules": ["WF₆, tungsten hexafluoride", "HF, hydrogen fluoride"], "structure_from": "r²SCAN+rVV10 in our DFT code relaxed it, after a search with a learned potential. Nothing here shows that the step occurs, and the product may have lower forms.", "series": ["Core levels after a step on several surfaces: WF₆ binds at X–H and loses F as HF, changing the surface"], "slab": "The slab was cut from a glass that the learned potential PET-MAD-S 1.6 quenched from the melt, and that r²SCAN+rVV10 relaxed to zero stress. Its lower part is held, and carries three split water molecules. That potential placed the water, and annealed the slab, and r²SCAN+rVV10 then chose among several forms. Here its cell has 36 Al, 61 O, 13 H, W and 5 F in all, on 1.11 nm², which makes 0.90 of the added species per nm². This is one patch of 1.1 nm² of one glass, whose sites differ from each other and from other patches'. The clean face is metastable, as a rearranged form of a slab of 111 atoms lies about 1.0 eV lower in r²SCAN+rVV10.", "definition": "A binding energy is the energy that takes one electron out of that atom's core shell, with the other electrons relaxed and the nuclei held, as in the main line of an X-ray photoelectron spectrum (XPS). It counts from the clean face's vacuum level, with the substrate's own lines held where they are on the clean face, as spectra are aligned in practice. A measured spectrum counts from the sample's Fermi level, and so lies several eV lower, so it's the distances between the lines here, the substrate's included, that compare with one. A shift is this line less the other, so that a positive one is a higher binding energy. Its initial-state part is the change in the depth of the shell's Kohn–Sham level without a hole, and its final-state part is the rest, which is negative where the hole is better screened. Satellites, multiplets and vibrations are left out.", "method": "Plane-wave PAW DFT in VASP 6.6.1, in r²SCAN, HSE06 and PBEsol, all on that one structure, with a cutoff of 450 eV, real-space projectors, Gaussian smearing of 0.05 eV, the Γ point, and the Coulomb kernel cut off across the vacuum. The PAW files are Al_GW, O, H, W_sv_GW and F. Each energy is the difference of two self-consistent total energies, with and without the hole (ΔSCF). The hole is spherical and has no spin, and the rest of the core is frozen. The runs have no spin. The electron leaves the slab. Our own classical correction turns the thin slab, with a hole in every cell, into a thick solid with one hole. It treats the hole as a charge in a layered dielectric (after Komsa and Pasquarello, Phys. Rev. Lett. 110, 095505, 2013), whose permittivity is the slab's own answer to a field in r²SCAN. With a hole the bands' fillings are held, with few or no empty bands, so VASP's warnings of too few bands and of their order are expected. The energy is minimised until a step gains under 3 meV, or for at most 16 steps (twice, if those still gain over 30), in PBEsol from the ground state's orbitals, and then in each other functional from the last one's. That aims at the state which grows out of the ground state, though where the hole pulls an empty level down, electrons can drift into it. Charges are Bader's, from critic2, and count the hole's own. They're only a rough guide to a shift, since a hole makes its atom's basin swell, and the border between two atoms of one element moves easily. So a species' gain of Bader electrons overstates what the hole draws from the slab, most of all where its atom is bonded to the surface. A bond here is a distance within about 0.4 Å of the sum of two covalent radii.", "scale": "The calculation gives only differences, so each functional is made to match one measured line of each element, which no shift depends on: W 4f7/2 at 31.4 eV from the Fermi level in tungsten (as given by the X-Ray Data Booklet), with HSE06 made to match r²SCAN on a smaller cell of it; F 1s at 694.31 eV in HF gas (as given by Beach, 1985); O 1s at 539.9 eV in H2O gas (as given by Ozaki et al., 2016); Al 2p3/2 at 72.7 eV from the Fermi level in aluminium (as given by Preobrajenski et al., 2021), with HSE06 made to match r²SCAN on AlCl3 gas instead. ", "known_errors": "Our lab check was on OH, water and small molecules on oxides, half of them on TiO₂. r²SCAN missed 14 measured shifts between two lines of one element in one sample by 0.30 eV on average, or 11% of their mean size (HSE06 by 0.31 eV and PBEsol by 0.29 eV), and by 1.1 at most, and had the right sign in 14 of the 14 of 0.2 eV or more. It missed 4 distances between lines of unlike elements by 0.34 eV on average, or 0.16% (HSE06 by 0.26 eV and PBEsol by 0.53 eV), and by 0.5 at most. That met our own marks. It had no case like this one, with such a species on this sort of substrate, so these values' errors may be larger. A transition metal's own line in a compound is less sure: r²SCAN missed 6 measured shifts of Ti, Cr, Fe and Co between gases by 0.45 eV on average, or 18% (HSE06 by 0.30 eV). The scale of W and Al is set in a metallic crystal, and carries over to other materials less well. On such scales r²SCAN's binding energies of gases were off from measurements by -0.1 to +0.1 eV for Sn, -1.2 to -0.3 eV for Ti, -1.1 to -0.3 eV for Cr, +0.3 to +0.4 eV for Fe and +0.2 to +0.9 eV for Co (at most 0.3%), and no other element was tested. A distance between such a line and another element's has that error too, and shifts between like compounds should be surer. On the molecules by which we chose the PAW files, r²SCAN's shifts differed on average from those of all-electron PySCF, whose whole core relaxes, by 0.07 eV for W (1%; 4 molecules; 0.03 eV in the final-state part alone), 0.03 eV for F (3%; 8 molecules; 0.01 eV in the final-state part alone), 0.03 eV for O (2%; 8 molecules; 0.05 eV in the final-state part alone) and 0.15 eV for Al (6%; 6 molecules; 0.09 eV in the final-state part alone). In tests on a few insulators and semiconductors, a line moved by 0.03 eV on average and 0.16 at most with the holes twice as far apart, at the same coverage (21 holes, in PBEsol); by 0.03 eV on average and 0.10 at most with a thicker slab (9 holes, in PBEsol); by 0.01 eV on average and 0.08 at most with a finer k-mesh (15 holes, in PBEsol); by 0.03 eV on average and 0.13 at most with a cutoff of 600 eV and exact projectors (9 holes, in r²SCAN). Between our thin slabs of one compound, the distance of the substrate's own lines from each other varies by up to about 0.4 eV (0.7 in SrTiO₃). No shift of a surface species from a free molecule was checked against measurements, and such a one also has the error of the face's vacuum level. The lines are for this coverage, and include the field of the species in the other cells. In three PBEsol tests outside metals, a quarter of the coverage moved a line by 0.14 to 0.37 eV, or 14 to 27% of the species' change to the vacuum level. A line also depends on its structure: bonds 0.02 Å shorter moved one molecule's Hf 4f by 0.22 eV.", "doubts_on_the_structure": ["Each line's atom is described by its bonds in the structure that was used."], "substrate": {"about": "Its own lines are of a hole on one atom near the clean slab's middle, which is only 5 Å under its outermost atoms, moved by their initial-state shifts to the mean of that element's atoms there.", "binding_energy_eV": {"Al 2p3/2": {"r²SCAN": 79.2, "HSE06": 79.16, "PBEsol": 78.93}, "O 1s": {"r²SCAN": 536.03, "HSE06": 535.99, "PBEsol": 536.04}}, "standard_deviation_of_those_atoms'_levels_in_r²SCAN_eV": {"Al": 0.38, "O": 0.44}, "electronic_permittivity_in_the_slab's_middle_in_r²SCAN": 2.8, "change_of_the_vacuum_level_from_the_clean_face's_in_r²SCAN_eV": 0.95}, "lines": [{"line": "W 4f7/2", "atom": "W1", "which_is": "W in F5W, bonded to 5 F, and to O of the surface", "atoms_like_it_with_itself": 1, "bond_lengths_ang": {"F": [1.84, 1.84, 1.87, 1.91, 1.91], "surface O": [1.77]}, "height_over_the_clean_face's_outermost_heavy_atom_ang": 1.0, "rerun": "So r²SCAN and HSE06 were run again from r²SCAN's own ground state, which stops sooner, with less of that transfer, and those are the values here. Where a transfer is real, the first value may be the better one. PBEsol's correction for the images takes the new dipole too. At first r²SCAN gave 42.43 eV.", "doubt": "Its energy was slow to settle, probably as electrons drifted into a level that the hole pulls down. So every functional's value may include some or all of that transfer, and a measured line may be split, or lie higher. The functionals differ by over 1 eV, which is far more than usual.", "binding_energy_eV": {"r²SCAN": 42.73, "HSE06": 43.21, "PBEsol": 42.05}, "shifts": [{"from": "free WF6's W bonded to 6 F", "eV": {"r²SCAN": -3.14, "HSE06": -3.23, "PBEsol": -3.13}, "initial-state_part_in_r²SCAN_eV": -1.85, "final-state_part_in_r²SCAN_eV": -1.29}], "in_r²SCAN": {"bader_charge_without_and_with_the_hole_e": [3.32, 3.18], "species'_gain_of_bader_electrons_with_the_hole": 0.44, "correction_for_the_hole's_images_already_included_eV": 3.06}}, {"line": "F 1s", "atom": "F2", "which_is": "F in F5W, bonded to W", "atoms_like_it_with_itself": 1, "bond_lengths_ang": {"W": [1.87]}, "height_over_the_clean_face's_outermost_heavy_atom_ang": 2.4, "doubt": "Its energy was slow to settle, probably as electrons drifted into a level that the hole pulls down. So every functional's value may include some or all of that transfer, and a measured line may be split, or lie higher. ", "binding_energy_eV": {"r²SCAN": 690.38, "HSE06": 690.41, "PBEsol": 690.33}, "shifts": [{"from": "free WF6's F bonded to W", "eV": {"r²SCAN": -3.02, "HSE06": -3.04, "PBEsol": -3.01}, "initial-state_part_in_r²SCAN_eV": -2.09, "final-state_part_in_r²SCAN_eV": -0.93}], "in_r²SCAN": {"bader_charge_without_and_with_the_hole_e": [-0.61, 0.06], "species'_gain_of_bader_electrons_with_the_hole": 0.27, "correction_for_the_hole's_images_already_included_eV": 3.22}}, {"line": "F 1s", "atom": "F3", "which_is": "F in F5W, bonded to W", "atoms_like_it_with_itself": 4, "bond_lengths_ang": {"W": [1.91]}, "hydrogen_bonds": ["accepted from O, 1.88 Å from the H", "accepted from O, 2.17 Å from the H"], "height_over_the_clean_face's_outermost_heavy_atom_ang": 0.4, "binding_energy_eV": {"r²SCAN": 690.97, "HSE06": 690.98, "PBEsol": 690.92}, "shifts": [{"from": "free WF6's F bonded to W", "eV": {"r²SCAN": -2.43, "HSE06": -2.47, "PBEsol": -2.43}, "initial-state_part_in_r²SCAN_eV": -1.57, "final-state_part_in_r²SCAN_eV": -0.86}], "in_r²SCAN": {"bader_charge_without_and_with_the_hole_e": [-0.67, 0.02], "species'_gain_of_bader_electrons_with_the_hole": 0.15, "range_of_the_like_atoms'_initial-state_shifts_from_this_one_eV": [-0.04, 0.32], "correction_for_the_hole's_images_already_included_eV": 3.07}}, {"line": "O 1s", "atom": "O4", "which_is": "surface O bonded to Al, and to W of the species", "atoms_like_it_with_itself": 1, "bond_lengths_ang": {"Al": [1.89], "species W": [1.77]}, "height_over_the_clean_face's_outermost_heavy_atom_ang": -0.5, "binding_energy_eV": {"r²SCAN": 537.07, "HSE06": 537.16, "PBEsol": 537.06}, "shifts": [{"from": "the substrate's own line", "eV": {"r²SCAN": 1.04, "HSE06": 1.17, "PBEsol": 1.02}, "initial-state_part_in_r²SCAN_eV": 1.44, "final-state_part_in_r²SCAN_eV": -0.4}], "in_r²SCAN": {"bader_charge_without_and_with_the_hole_e": [-1.11, -0.7], "correction_for_the_hole's_images_already_included_eV": 3.06}}], "agreement_of_the_functionals": {"shifts_whose_sign_they_agree_on": 4, "shifts_whose_sign_they_disagree_on": 0, "their_mean_span": "0.08 eV, or 3% of the shifts' mean size"}, "clean_face's_top_atoms'_binding_energies_in_r²SCAN_eV": ["O bonded to H and 2 Al, 1.3 Å deep: 537.32", "O bonded to H and 2 Al, 2.4 Å deep: 537.54", "O bonded to H and Al, 0.0 Å deep: 536.31", "O bonded to H and Al, 0.5 Å deep: 537.19", "O bonded to H and 3 Al, 2.9 Å deep: 537.35", "O bonded to 3 Al, 2.8 Å deep: 535.97", "O bonded to 3 Al, 2.8 Å deep: 536.76", "O bonded to 2 Al, 2.5 Å deep: 535.84"], "structure": {"about": "In Å, with z along the outward normal. The atoms with lines are numbered, and the rest of the species and the slab's nearest atoms follow.", "cell_ang": [[10.363, 0.0, 0.0], [-0.074, 10.699, 0.0], [0.0, 0.0, 24.0]], "atoms": ["W1 0.00 0.00 0.00", "F2 -0.58 1.14 1.36", "F3 -1.81 0.13 -0.58", "O4 0.35 -0.82 -1.54", "F 1.70 -0.07 0.70", "F 0.46 1.63 -0.88", "F -0.44 -1.49 0.98", "H 0.95 1.15 -2.51", "H -1.95 -0.75 -2.23", "Al 0.14 -0.91 -3.41", "H -3.95 0.35 -0.83", "O 1.09 0.75 -3.39", "O -1.69 -1.16 -3.08", "O 0.80 -2.64 -3.42", "O -4.60 0.16 -1.52", "H -4.49 -1.65 -1.94"]}, "run_times": ["the ground state of a slab in VASP, in PBEsol and then r²SCAN and then HSE06, with its answer to a field (116 atoms): 1,082 s on 16 vCPUs (AMD EPYC).", "a core hole of a slab in VASP, in PBEsol and then r²SCAN and then HSE06, 4 runs (116 atoms): 570 to 1,096 s each on 16 vCPUs (AMD EPYC, Intel Xeon).", "a core hole of a slab in VASP, in r²SCAN and then HSE06 (116 atoms): 649 s on 16 vCPUs (AMD EPYC)."]}